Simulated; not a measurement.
{"formula": "BaRh2SnSb", "space_group": "P4/nmm", "property": "relaxed structure and formation energy", "method": {"name": "r²SCAN", "program": "dft", "known_error": "On compounds other than oxides and halides in our tests, it missed measured formation enthalpies by 0.06 eV per atom and volumes by 1.6% on average. Its competing phases and elements may have used any of our builds. Put on one zero, their energies agreed within 0.13 meV per atom in nine of ten, but about one magnetic run in fifty ended in another state."}, "notes": ["A learned potential took the relaxation's first steps, and DFT finished it. No distortion of lower symmetry was looked for, except any that an order of spins or orbitals brings, so the crystal may be unstable against one.", "The values with spin–orbit coupling rest on a further run, with no atom moved and the spins started along c. All the others leave it out.", "The hull is built from a list of measured and predicted phases of these elements, in the same method. Most of those were relaxed by a learned potential and then loosely by DFT, which in a few left the potential's cell as it was.", "In our tests the cohesive energies of 22 transition metals missed by 0.4 eV per atom on average, and a compound carries its elements' errors in proportion.", "The states at the Fermi level are averaged over about 0.1 eV.", "A label such as Rh1 counts that element's sites, in the structure's order.", "The formation energy is relative to bcc Ba, fcc Rh, grey Sn and rhombohedral Sb.", "Our list of phases has no other structure of this formula, so none was compared.", "r²SCAN puts grey tin, the reference for Sn, about 0.1 eV per atom too far below white tin, the metal (against the real difference in Mehl et al., arXiv:2010.07168). So a metal's formation energy can be about 0.1 eV too high for each Sn atom, as our fit to measured intermetallics also finds, with a wide scatter. That changes its energy above the hull only where elemental Sn is a competing phase.", "The magnetic orders were compared without spin–orbit coupling, which is strong on Rh, and can change which is lowest."], "caution": "Some of these results are doubtful; see the notes after them.", "values": {"formation_energy_eV_per_atom": -0.719, "energy_above_hull_meV_per_atom": 29, "cohesive_energy_eV_per_atom": 4.46, "band_gap_eV": 0.0, "states_at_fermi_level_per_eV_per_atom": 0.75, "unenhanced_sommerfeld_coefficient_mJ_per_K2_per_mol_of_atoms": 1.78, "density_g_per_cm3": 8.35, "volume_Å3_per_atom": 23.2, "magnetic_order": "antiferromagnetic", "kind_of_order_is_decided_in_this_method": false, "net_moment_μB_per_formula_unit": 0.0, "formation_energy_with_spin_orbit_eV_per_atom": -0.715, "band_gap_with_spin_orbit_eV": 0.0, "states_at_fermi_level_with_spin_orbit_per_eV_per_atom": 0.76, "dimensions_of_bonding": 3, "is_polar": false, "nearest_neighbours_Å": {"Rh–Sb": 2.67, "Rh–Sn": 2.7, "Ba–Rh": 3.52}, "neighbours": {"Ba": "8 Rh (4 at 3.52 and 4 at 3.55 Å), 4 Sb at 3.53 Å and 4 Sn at 3.60 Å [1 more Sb at 4.05 Å]", "Rh1": "4 Sb at 2.67 Å, 4 Rh at 3.26 Å and 4 Ba at 3.55 Å", "Rh2": "4 Sn at 2.70 Å, 1 Sb at 2.71 Å and 4 Ba at 3.52 Å", "Sn": "4 Rh at 2.70 Å, 4 Sn at 3.26 Å and 4 Ba at 3.60 Å [distorted cuboctahedron]", "Sb": "5 Rh (4 at 2.67 and 1 at 2.71 Å) and 4 Ba at 3.53 Å [1 more Ba at 4.05 Å]"}, "lowest_mixture_of_other_formulas": [{"formula": "BaRh2Sb2", "space_group": "C2/c", "share_of_atoms": 0.357, "formation_energy_eV_per_atom": -0.821, "structure_is_from": "our own calculations"}, {"formula": "BaRh3Sn2", "space_group": "P6/mmm", "share_of_atoms": 0.343, "formation_energy_eV_per_atom": -0.59, "structure_is_from": "Alexandria"}, {"formula": "RhSn", "space_group": "Pnma", "share_of_atoms": 0.171, "formation_energy_eV_per_atom": -0.488, "structure_is_by_analogy": true}, {"formula": "Ba5Sb4", "space_group": "Cmce", "share_of_atoms": 0.129, "formation_energy_eV_per_atom": -1.313, "structure_is_from": "the Materials Project"}], "energy_above_that_mixture_meV_per_atom": 29}, "structure": {"origin_choice": 2, "cell": {"a": 4.607, "c": 10.933}, "sites": [["Ba", "2c", 0.25, 0.25, 0.2474], ["Rh", "2a", 0.75, 0.25, 0], ["Rh", "2c", 0.25, 0.25, 0.6295], ["Sn", "2b", 0.75, 0.25, 0.5], ["Sb", "2c", 0.25, 0.25, 0.8771]], "relaxed_in": "r²SCAN", "before_relaxation": {"source": "a calculated one from the Open Quantum Materials Database", "space_group": "P4/nmm", "origin_choice": 2, "cell": {"a": 4.662, "c": 10.942}, "sites": [["Ba", "2c", 0.25, 0.25, 0.2461], ["Rh", "2a", 0.75, 0.25, 0], ["Rh", "2c", 0.25, 0.25, 0.6299], ["Sn", "2b", 0.75, 0.25, 0.5], ["Sb", "2c", 0.25, 0.25, 0.878]]}}, "notes_on_the_results": {"notes": ["The RhSn in the mixture lies 27 meV per atom below a measured form, which is in space group P2_13 (COD 1538742).", "The magnetic order is undecided, since the lowest states are too close to rank with confidence. DFT often gives a metal weak moments that the real one lacks, so this one's may not be real."]}, "run_times": {"relaxation_and_ground_state": ["The learned potential PET-MAD, first guess at the structure, which DFT may not use (10 atoms): 12 s on 4 vCPUs (AMD EPYC).", "r²SCAN single point, 6 runs (10 atoms): from 13 s (196 k-points, light settings) to 26 s (216 k-points, spin-polarised, light settings) on 4 vCPUs (AMD EPYC), summing to 1.9 min.", "r²SCAN single point, 6 runs (spin-polarised): from 14 s (10 atoms, 384 k-points) to 90 s (40 atoms, 64 k-points, light settings) on 16 vCPUs (AMD EPYC), summing to 3.1 min.", "r²SCAN relaxation (10 atoms, 192 k-points, spin-polarised, 4 steps): 15 s on 16 vCPUs (AMD EPYC).", "r²SCAN single point (10 atoms, 196 k-points, spin-polarised, light settings): 2.1 min on 4 vCPUs (AMD EPYC).", "r²SCAN single point, 4 runs (20 atoms, spin-polarised, light settings): from 39 s (98 k-points) to 2.5 min (108 k-points) on 16 vCPUs (AMD EPYC), summing to 5.3 min.", "r²SCAN single point with band energies (20 atoms, 256 k-points, bands at 75 k-points, spin-polarised): 51 s on 16 vCPUs (AMD EPYC).", "r²SCAN single point with density of states (20 atoms, 50 k-points, 400-point k-mesh for the density of states, spin-polarised): 32 s on 16 vCPUs (AMD EPYC).", "r²SCAN+SOC single point with density of states (20 atoms, 50 k-points, 400-point k-mesh for the density of states): 96 s on 16 vCPUs (AMD EPYC).", "Together these used 3.4 vCPU-hours."]}}